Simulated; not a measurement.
{"material": "amorphous SiO₂/largely crystalline HfO₂ with an oxide layer of 50% Al and 50% Lu", "family": "dipole layers between amorphous silica and largely crystalline hafnia", "design": {"dopant": "Al", "codopant": "Lu", "share": 50}, "added_cations_1e14_per_cm2": {"Al": 3.63, "Lu": 3.63}, "method": "Learned potentials made this structure. NEP89 quenched the two films, and PET-MAD relaxed them, and then, with every mass set to 25 u, melted the middle of the stack at 5000 K, held it at 3200 K for 4.5 ps, cooled it to 1400 K in 9 ps and then to 100 K, and relaxed it. r²SCAN at 500 eV (PAW, Γ point, dipole correction) then relaxed it for up to 12 steps, towards 0.12 eV/Å. Atoms tagged 0 stayed where the potentials put them, and those tagged 2 moved as one body. The undoped stacks' and crystalline oxides' values were calculated beforehand in the DFT code, with the same PAW files. A threshold shift is the vacuum step of a blank, which is the same stack with a layer of HfO₂, less this stack's.", "check_against_measurements": "This method missed its check: for six elements, differences between mean shifts were 0.32 V off, where 0.25 was allowed and predicting no change gives 0.44. That supports a large change's direction, and not its size. The other quantities are unchecked. Measured with Al alone, in other stacks: +40 mV for each 10¹⁴/cm² (Suarez-Segovia et al., IEEE Electron Device Letters), and +0.12 V for 0.56 nm of its oxide (Zheng et al., IEEE Transactions on Electron Devices, 2022). No measured shift was compared for Lu.", "limits": "There is no silicon channel, gate metal or fixed charge, and the layer was put at the interface by hand. The potentials have no explicit long-range electrostatics. PET-MAD's energies favour large dipoles more than r²SCAN's do, so it probably exaggerates differences between layers. The slab's free faces can set its gap. The melt's height is fixed by an assumed volume for each oxide, which the added thickness mostly repeats.", "note": "This is one small glass. Its step scatters from glass to glass by 0.6 to 1.2 V, depending on the layer, so only the mean of many is a prediction. A state's shares are as the DFT code divides it among the atoms, and another division would give other shares.", "zero_of_the_shifts": "The blank only adds HfO₂ to HfO₂, which should shift nothing, yet its vacuum step lies 0.26 ± 0.05 V from that of the stack with no layer, for an unknown cause. So the zero of these shifts is unsure by about that much, and those from the blank were mostly more negative than the measured ones. This layer's mean shift is negative from the blank and positive from the stack with no layer, so the calculation doesn't show which way it moves a threshold.", "threshold_shift_of_all_cells_V": {"mean": -0.135, "standard_error": 0.084, "cells": 128, "mean_from_the_stack_with_no_layer": 0.13}, "r2SCAN": {"vacuum_step_hafnia_less_silica_eV": -1.88, "slab_gap_eV": 3.899, "highest_filled_state_shares": {"Si": 0.0, "O": 0.94, "Hf": 0.05, "Lu": 0.0, "Al": 0.0}, "lowest_empty_state_shares": {"Si": 0.0, "O": 0.38, "Hf": 0.61, "Lu": 0.01, "Al": 0.0}, "threshold_shift_V": 0.462, "largest_force_left_eV_per_angstrom": 0.117, "dopants": {"Al": {"effective_coordination_number": 3.9, "oxygen_bond_angstrom": 1.771, "share_of_its_oxygens_on_Si": 0.27, "share_of_its_oxygens_on_Hf": 0.67}, "Lu": {"effective_coordination_number": 5.47, "oxygen_bond_angstrom": 2.23, "share_of_its_oxygens_on_Si": 0.47, "share_of_its_oxygens_on_Hf": 0.47}}, "Si_O_Si_bridges": 43, "oxygens_on_one_Si": 10, "O_O_bonds": 0}, "structure_from_the_learned_potentials": {"cell_angstrom": [10.5, 10.5, 29.0], "elements": "Si O O Si Si Si Si O O Si Si O Si O O O O O O Si O O Si O O O O Si O Si O Si O O O O O O Si O O O Si O Si O Si Si O Si O Si Si O O Si O O O O O O O Si O Si O O O O O O O O O Hf Hf Hf O O O Hf O Hf O Hf O Hf Hf Hf O O O Hf O O Hf Hf O O Hf Hf O O O Hf O O Hf O O Hf O O O O O Hf Hf O O Hf O O Hf O O Hf Hf O O O O O O O O O O O Hf O O O O Lu Lu O O O O O Al O Lu Al O O O Al O Al Lu O", "tags": "00011000001101010111011001100101111101110100111110001101111001001010101012121222221222212211211211212121112211121121212211221222211121121121112211111111111111111111", "positions_angstrom": [[0.76, 0.581, 6.035], [4.452, 4.374, 8.201], [8.65, 3.185, 6.924], [3.649, 5.373, 11.615], [9.413, 4.473, 10.709], [4.683, 7.5, 6.734], [5.706, 1.906, 6.127], [0.191, 9.733, 6.741], [2.17, 0.05, 5.382], [8.631, 1.666, 6.335], [7.311, 7.504, 10.945], [4.28, 6.479, 10.574], [9.533, 9.768, 7.884], [9.928, 3.91, 14.317], [4.379, 6.017, 6.121], [10.157, 3.321, 11.618], [1.183, 1.844, 6.96], [0.678, 8.174, 11.394], [7.883, 4.522, 11.12], [5.901, 10.044, 11.13], [5.341, 3.475, 5.863], [5.694, 10.26, 9.531], [7.636, 7.059, 14.044], [3.704, 10.429, 7.637], [3.813, 7.754, 8.09], [2.039, 0.066, 12.32], [10.208, 5.856, 11.042], [9.352, 4.511, 7.528], [2.787, 3.875, 6.224], [9.764, 2.842, 13.116], [4.206, 8.718, 5.744], [10.367, 8.269, 15.014], [10.249, 9.773, 9.344], [1.096, 7.314, 15.417], [5.702, 3.421, 15.124], [4.573, 10.494, 11.939], [7.197, 1.58, 5.584], [6.04, 8.441, 11.226], [3.574, 3.392, 9.272], [9.196, 7.482, 14.191], [8.646, 0.603, 7.577], [3.556, 4.014, 10.749], [1.56, 3.396, 7.171], [2.054, 3.38, 8.717], [3.362, 7.489, 9.639], [4.53, 4.925, 12.93], [1.094, 6.642, 11.03], [0.592, 0.139, 13.006], [3.201, 8.868, 10.5], [7.62, 7.162, 7.883], [9.89, 1.242, 5.342], [4.726, 0.668, 8.667], [3.258, 9.537, 12.012], [0.213, 1.599, 13.572], [8.622, 8.436, 7.88], [10.015, 9.17, 10.826], [7.194, 6.837, 9.455], [3.961, 1.824, 9.528], [7.331, 6.719, 12.431], [9.582, 4.357, 9.124], [0.354, 4.46, 6.892], [2.17, 5.936, 12.043], [4.675, 0.869, 5.407], [4.265, 4.461, 6.576], [8.64, 8.376, 10.886], [3.661, 10.243, 6.012], [1.885, 6.766, 9.597], [8.454, 5.859, 7.299], [4.051, 6.497, 15.728], [5.608, 1.663, 7.744], [7.124, 0.283, 11.809], [6.298, 7.531, 6.996], [0.714, 6.356, 17.917], [6.529, 1.648, 23.656], [4.579, 1.493, 16.952], [5.09, 1.647, 22.13], [2.704, 2.578, 16.494], [10.346, 5.143, 22.126], [6.203, 10.396, 21.844], [8.973, 5.141, 23.594], [3.677, 6.903, 21.651], [10.341, 1.647, 22.127], [0.873, 1.463, 16.429], [5.088, 8.648, 22.136], [3.675, 10.4, 21.648], [7.676, 10.396, 23.228], [8.935, 3.387, 21.643], [1.283, 10.384, 19.603], [7.679, 6.895, 23.229], [7.679, 3.392, 23.226], [2.558, 4.819, 19.68], [2.512, 2.433, 18.668], [3.717, 8.652, 23.608], [0.999, 3.459, 19.573], [7.178, 5.657, 14.698], [8.929, 6.897, 21.644], [4.756, 0.303, 18.511], [8.015, 3.611, 18.776], [1.277, 8.648, 23.655], [0.123, 5.209, 20.136], [2.426, 6.897, 23.233], [2.144, 6.019, 16.593], [6.212, 3.395, 21.835], [2.914, 10.073, 18.634], [8.006, 3.68, 16.671], [4.268, 3.674, 19.231], [0.962, 3.395, 21.835], [6.534, 5.143, 23.656], [6.649, 1.962, 16.276], [6.06, 3.499, 18.081], [10.046, 10.454, 18.411], [2.428, 3.395, 23.23], [5.194, 8.523, 19.807], [8.789, 1.376, 16.212], [0.955, 6.897, 21.842], [1.332, 4.131, 16.351], [0.953, 10.398, 21.842], [6.872, 6.868, 19.777], [2.424, 10.398, 23.232], [8.969, 8.647, 23.599], [8.052, 5.449, 19.353], [1.536, 6.632, 19.628], [3.719, 1.648, 23.605], [3.684, 3.394, 21.647], [9.965, 3.146, 16.167], [6.204, 6.898, 21.845], [1.282, 5.144, 23.656], [10.34, 8.648, 22.128], [5.095, 5.144, 22.132], [6.125, 6.915, 17.822], [6.706, 8.17, 14.829], [9.995, 3.368, 18.238], [8.925, 10.398, 21.642], [4.946, 9.079, 17.023], [3.068, 7.053, 18.243], [6.529, 8.646, 23.658], [4.9, 1.724, 19.907], [6.88, 0.222, 17.901], [1.276, 1.65, 23.657], [7.876, 8.557, 19.119], [8.35, 0.036, 19.508], [6.492, 0.766, 14.753], [3.722, 5.146, 23.6], [8.969, 1.642, 23.601], [3.093, 2.662, 14.589], [5.705, 5.111, 16.428], [6.872, 4.377, 12.884], [9.972, 10.377, 11.88], [0.346, 1.602, 20.147], [3.76, 4.297, 17.238], [0.662, 8.578, 20.057], [0.465, 9.579, 14.234], [10.064, 0.252, 16.634], [3.456, 8.528, 13.235], [4.552, 8.325, 14.94], [6.809, 1.356, 13.117], [9.531, 9.069, 16.224], [8.161, 2.517, 13.201], [7.867, 1.868, 19.714], [4.467, 3.254, 13.785], [5.307, 5.293, 20.024], [4.589, 7.836, 18.272], [7.229, 8.781, 16.965], [5.616, 2.574, 12.675]]}, "structure_after_r2SCAN": {"cell_angstrom": [10.5, 10.5, 29.0], "elements": "Si O O Si Si Si Si O O Si Si O Si O O O O O O Si O O Si O O O O Si O Si O Si O O O O O O Si O O O Si O Si O Si Si O Si O Si Si O O Si O O O O O O O Si O Si O O O O O O O O O Hf Hf Hf O O O Hf O Hf O Hf O Hf Hf Hf O O O Hf O O Hf Hf O O Hf Hf O O O Hf O O Hf O O Hf O O O O O Hf Hf O O Hf O O Hf O O Hf Hf O O O O O O O O O O O Hf O O O O Lu Lu O O O O O Al O Lu Al O O O Al O Al Lu O", "tags": "00011000001101010111011001100101111101110100111110001101111001001010101012121222221222212211211211212121112211121121212211221222211121121121112211111111111111111111", "positions_angstrom": [[0.76, 0.581, 6.035], [4.452, 4.374, 8.201], [8.65, 3.185, 6.924], [3.617, 5.468, 11.56], [9.39, 4.593, 10.673], [4.683, 7.5, 6.734], [5.706, 1.906, 6.127], [0.191, 9.733, 6.741], [2.17, 0.05, 5.382], [8.631, 1.666, 6.335], [7.334, 7.606, 10.904], [4.223, 6.595, 10.545], [9.533, 9.768, 7.884], [9.888, 4.194, 14.154], [4.379, 6.017, 6.121], [10.194, 3.468, 11.532], [1.183, 1.844, 6.96], [0.654, 8.287, 11.437], [7.87, 4.61, 11.102], [5.913, 10.1, 11.128], [5.341, 3.475, 5.863], [5.699, 10.263, 9.528], [7.729, 7.318, 13.932], [3.704, 10.429, 7.637], [3.813, 7.754, 8.09], [2.044, 0.274, 12.164], [10.137, 6.01, 10.978], [9.352, 4.511, 7.528], [2.787, 3.875, 6.224], [9.791, 3.042, 13.027], [4.206, 8.718, 5.744], [10.424, 8.556, 14.889], [10.276, 9.829, 9.328], [1.169, 7.612, 15.204], [5.769, 3.74, 14.961], [4.589, 10.537, 11.955], [7.197, 1.58, 5.584], [6.044, 8.496, 11.261], [3.575, 3.404, 9.273], [9.281, 7.783, 14.023], [8.646, 0.603, 7.577], [3.546, 4.086, 10.729], [1.56, 3.396, 7.171], [2.054, 3.38, 8.717], [3.306, 7.588, 9.611], [4.55, 5.09, 12.854], [1.045, 6.753, 11.022], [0.633, 0.395, 12.912], [3.179, 9.019, 10.392], [7.62, 7.162, 7.883], [9.89, 1.242, 5.342], [4.726, 0.668, 8.667], [3.204, 9.67, 11.902], [0.307, 1.863, 13.473], [8.622, 8.436, 7.88], [10.015, 9.292, 10.828], [7.196, 6.884, 9.456], [3.974, 1.836, 9.539], [7.436, 6.824, 12.371], [9.582, 4.357, 9.124], [0.354, 4.46, 6.892], [2.12, 5.991, 11.993], [4.675, 0.869, 5.407], [4.265, 4.461, 6.576], [8.609, 8.55, 10.83], [3.661, 10.243, 6.012], [1.816, 6.907, 9.584], [8.454, 5.859, 7.299], [4.152, 6.926, 15.549], [5.608, 1.663, 7.744], [7.131, 0.369, 11.777], [6.298, 7.531, 6.996], [0.788, 6.758, 17.653], [6.571, 2.208, 23.389], [4.666, 1.941, 16.855], [5.133, 2.207, 21.863], [2.765, 2.916, 16.347], [10.388, 5.702, 21.859], [6.245, 10.956, 21.576], [9.016, 5.701, 23.327], [3.719, 7.462, 21.384], [10.383, 2.206, 21.86], [0.961, 1.806, 16.292], [5.13, 9.208, 21.869], [3.717, 10.96, 21.381], [7.718, 10.955, 22.961], [8.977, 3.946, 21.376], [1.327, 10.957, 19.321], [7.721, 7.454, 22.961], [7.722, 3.951, 22.959], [2.605, 5.357, 19.429], [2.554, 2.91, 18.522], [3.76, 9.212, 23.341], [1.04, 4.013, 19.331], [7.3, 5.962, 14.681], [8.971, 7.456, 21.376], [4.809, 0.697, 18.409], [8.05, 4.094, 18.587], [1.319, 9.207, 23.388], [0.165, 5.763, 19.883], [2.468, 7.456, 22.966], [2.245, 6.357, 16.385], [6.254, 3.955, 21.568], [2.917, 10.606, 18.306], [8.048, 3.923, 16.51], [4.303, 4.171, 19.02], [1.004, 3.954, 21.568], [6.577, 5.703, 23.389], [6.701, 2.279, 16.134], [6.101, 4.064, 17.934], [10.099, 10.906, 18.156], [2.47, 3.954, 22.962], [5.2, 9.158, 19.463], [8.889, 1.665, 15.957], [0.997, 7.456, 21.575], [1.402, 4.466, 16.118], [0.995, 10.957, 21.575], [6.937, 7.357, 19.514], [2.466, 10.958, 22.965], [9.012, 9.206, 23.331], [8.118, 5.959, 19.115], [1.577, 7.176, 19.349], [3.761, 2.207, 23.337], [3.726, 3.953, 21.38], [10.029, 3.454, 16.012], [6.246, 7.457, 21.578], [1.324, 5.704, 23.388], [10.382, 9.207, 21.861], [5.137, 5.704, 21.864], [6.187, 7.397, 17.573], [6.786, 8.481, 14.595], [10.031, 3.898, 18.018], [8.968, 10.957, 21.374], [4.996, 9.554, 16.73], [3.117, 7.547, 17.995], [6.572, 9.206, 23.391], [4.945, 2.23, 19.696], [6.921, 0.682, 17.708], [1.319, 2.21, 23.39], [7.925, 9.051, 18.884], [8.415, 0.516, 19.246], [6.52, 0.96, 14.696], [3.765, 5.705, 23.333], [9.011, 2.201, 23.334], [3.164, 2.812, 14.453], [5.743, 5.517, 16.242], [6.947, 4.549, 12.921], [9.971, 10.52, 11.866], [0.339, 2.15, 19.879], [3.782, 4.723, 17.016], [0.751, 9.134, 19.796], [0.525, 9.955, 14.248], [10.17, 0.551, 16.348], [3.29, 8.642, 13.112], [4.614, 8.73, 14.685], [6.859, 1.502, 13.036], [9.564, 9.334, 16.099], [8.214, 2.638, 13.142], [7.924, 2.345, 19.482], [4.519, 3.426, 13.652], [5.338, 5.848, 19.782], [4.641, 8.312, 17.956], [7.272, 9.259, 16.689], [5.687, 2.726, 12.587]]}, "run_times": ["melt and quench of 2 cells with the learned potential PET-MAD, 64 runs (164 atoms): 1,995 to 9,779 s each on 4 vCPUs (AMD EPYC, Intel Xeon).", "r²SCAN relaxation, 128 runs (164 atoms): 112 to 1,323 s each on 16 vCPUs (AMD EPYC, Intel Xeon).", "HSE06 single point, 4 runs (164 atoms): 465 to 847 s each on 16 vCPUs (AMD EPYC, Intel Xeon)."]}